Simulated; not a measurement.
{"formula": "CrPt9Zn2", "space_group": "P4/mmm", "property": "plasma frequency and Fermi velocity", "method": {"name": "r²SCAN", "program": "The DFT code and BoltzTraP2 26.3.1", "known_error": "In our tests on 28 metals, its plasma frequencies missed the measured ones by 13% in the median and were mostly too high, most of all in the magnets Fe and FeSn, at 1.7 and 2.6 times the measured."}, "notes": ["BoltzTraP2 interpolated the bands from 9956 irreducible k-points. The sums over the Fermi surface are at 300 K, without spin–orbit coupling, averaged over magnetic domains. The plasma frequency is Drude's, unscreened. All electrons are taken to have one mean free path λ, which isn't calculated. Correlations that make electrons heavier are left out.", "These are the figures of the magnetic order that is given, and can change much with that order.", "The remaining notes are on the crystal's structure and ground state.", "r²SCAN can give a metal moments that are too large, or that the real one lacks, and can choose the wrong order."], "structure": {"cell": {"a": 3.909, "c": 11.597}, "sites": [["Cr", "1a", 0, 0, 0], ["Pt", "1c", 0.5, 0.5, 0], ["Pt", "2e", 0, 0.5, 0.5], ["Pt", "2h", 0.5, 0.5, 0.3327], ["Pt", "4i", 0, 0.5, 0.1649], ["Zn", "2g", 0, 0, 0.3356]], "relaxed_in": "r²SCAN", "starting_structure": "a calculated one from the Alexandria database"}, "values": {"plasma_frequency_eV": 3.84, "rms_fermi_velocity_1e5_m_per_s": 3.15, "resistivity_times_mean_free_path_1e-16_ohm_m2": 11.5, "lowest_plasma_frequency_eV": 3.52, "highest_plasma_frequency_eV": 3.98, "resistivity_times_mean_free_path_along_best_axis_1e-16_ohm_m2": 10.7, "resistivity_times_mean_free_path_along_worst_axis_1e-16_ohm_m2": 13.7}, "ground_state": {"method": "r²SCAN", "program": "dft", "energy_above_hull_meV_per_atom": 0, "magnetic_order": "antiferromagnetic"}, "notes_on_the_results": {"notes": ["The plasma frequency is 3.98 eV in the ab plane and 3.52 along c, with a root mean square of 3.84. On their own k-mesh, these sums have 0.84 states per eV and atom at the Fermi level.", "The resistivity times λ is 10.7 × 10⁻¹⁶ Ω m² in the ab plane and 13.7 along c, with a harmonic mean of 11.5."]}, "run_times": {"this_property": ["r²SCAN single point with band energies, 82 runs (24 atoms, 300 k-points, spin-polarised): from 60 s (bands at 50 k-points) to 4.0 min (bands at 269 k-points) on 16 vCPUs (AMD EPYC), summing to 3.5 h.", "BoltzTraP2, band interpolation and Boltzmann transport, 5 runs (24 atoms, 30 bands): from 6 s (50 irreducible k-points) to 24 s (1,836 irreducible k-points) on 4 vCPUs (AMD EPYC), summing to 52 s.", "BoltzTraP2, band interpolation and Boltzmann transport, 2 runs (24 atoms, 30 bands): 84 s (4,896 irreducible k-points) and 8.1 min (9,956 irreducible k-points) on 32 vCPUs (AMD EPYC).", "Together these used 61 vCPU-hours."]}}